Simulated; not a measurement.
{"formula": "ReBr5", "space_group": "P-1", "property": "Bader charges", "method": {"name": "r²SCAN+rVV10, with Bader's analysis of the density", "program": "our DFT code", "known_error": "In our tests on over 100 crystals, our DFT code's and VASP's mean charges of an element differed by 0.01 e in the median, and by about 0.3 e at most, in perchlorates, where our DFT code's match a calculation with all the electrons."}, "notes": ["Sites are numbered by element in the order of the structure's list, and are given only where an element's atoms differ by 0.05 e or more.", "A Bader charge is not an oxidation state: in a salt it's usually smaller, and in an alloy it also counts how the atoms share the space.", "Our own script averages the atoms' charges, and gives any maximum of the density on a bond between two like atoms of a non-metal or metalloid to those atoms.", "Electrons between the atoms, as in an electride, count as an atom's unless the density has a maximum there.", "The values leave out spin–orbit coupling.", "The remaining notes are on the crystal's structure and ground state.", "The crystal's molecules are separate and have unpaired electrons, so the run could miss a gap that needs those to stay on their own molecules, or the molecules to distort or pair up.", "Without a U, r²SCAN+rVV10 can turn an insulating oxide or halide with moments into a metal.", "The magnetic orders were compared without spin–orbit coupling, which is strong on Re, and can change which is lowest.", "r²SCAN+rVV10 can give a metal moments that are too large, or that the real one lacks, and can choose the wrong order."], "structure": {"cell": {"a": 6.351, "b": 6.876, "c": 9.361, "alpha": 109, "beta": 90.3, "gamma": 116.39}, "sites": [["Re", "2i", 0.1009, 0.2103, 0.2159], ["Br", "2i", 0.0739, 0.8141, 0.5596], ["Br", "2i", 0.1276, 0.6173, 0.8506], ["Br", "2i", 0.2526, 0.1955, 0.9538], ["Br", "2i", 0.3133, 0.0013, 0.244], ["Br", "2i", 0.4458, 0.5845, 0.3421]], "relaxed_in": "r²SCAN+rVV10", "starting_structure": "a calculated one from the Open Quantum Materials Database"}, "values": {"mean_charges_e": {"Re": 1.53, "Br": -0.31}, "charges_of_unlike_sites_e": {"Br1": -0.27, "Br2": -0.29, "Br3": -0.38, "Br4": -0.29, "Br5": -0.29}, "mean_basin_volumes_Å3": {"Re": 14.4, "Br": 31.2}}, "ground_state": {"method": "r²SCAN+rVV10", "program": "our DFT code", "energy_above_hull_meV_per_atom": 0, "magnetic_order": "ferromagnetic"}, "run_times": {"this_property": ["Our DFT code, r²SCAN+rVV10 single point with Bader charges (12 atoms, 320 k-points, spin-polarised): 2.1 min on 16 vCPUs (Intel Xeon)."]}}